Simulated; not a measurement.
{"material": "amorphous SiO₂/largely crystalline HfO₂ with an oxide layer of 50% La and 50% Y", "family": "dipole layers between amorphous silica and largely crystalline hafnia", "design": {"dopant": "Y", "codopant": "La", "share": 50}, "added_cations_1e14_per_cm2": {"La": 3.63, "Y": 3.63}, "method": "Learned potentials made this structure. NEP89 quenched the two films, and PET-MAD relaxed them, and then, with every mass set to 25 u, melted the middle of the stack at 5000 K, held it at 3200 K for 4.5 ps, cooled it to 1400 K in 9 ps and then to 100 K, and relaxed it. r²SCAN at 500 eV (PAW, Γ point, dipole correction) then relaxed it for up to 12 steps, towards 0.12 eV/Å. Atoms tagged 0 stayed where the potentials put them, and those tagged 2 moved as one body. The undoped stacks' and crystalline oxides' values were calculated beforehand in the DFT code, with the same PAW files. A threshold shift is the vacuum step of a blank, which is the same stack with a layer of HfO₂, less this stack's.", "check_against_measurements": "This method missed its check: for six elements, differences between mean shifts were 0.32 V off, where 0.25 was allowed and predicting no change gives 0.44. That supports a large change's direction, and not its size. The other quantities are unchecked. Measured with Y alone, in other stacks: −0.14 V for 0.1 nm of its oxide, and −0.22 V for 0.7 nm (Zheng et al., IEEE Transactions on Electron Devices, 2022).", "limits": "There is no silicon channel, gate metal or fixed charge, and the layer was put at the interface by hand. The potentials have no explicit long-range electrostatics. PET-MAD's energies favour large dipoles more than r²SCAN's do, so it probably exaggerates differences between layers. The slab's free faces can set its gap. The melt's height is fixed by an assumed volume for each oxide, which the added thickness mostly repeats.", "note": "This is one small glass. Its step scatters from glass to glass by 0.6 to 1.2 V, depending on the layer, so only the mean of many is a prediction. A state's shares are as the DFT code divides it among the atoms, and another division would give other shares.", "zero_of_the_shifts": "The blank only adds HfO₂ to HfO₂, which should shift nothing, yet its vacuum step lies 0.26 ± 0.05 V from that of the stack with no layer, for an unknown cause. So the zero of these shifts is unsure by about that much, and those from the blank were mostly more negative than the measured ones.", "threshold_shift_of_all_cells_V": {"mean": -0.47, "standard_error": 0.073, "cells": 127, "mean_from_the_stack_with_no_layer": -0.209}, "r2SCAN": {"vacuum_step_hafnia_less_silica_eV": -0.512, "slab_gap_eV": 3.82, "highest_filled_state_shares": {"Si": 0.01, "O": 0.94, "Hf": 0.03, "La": 0.02, "Y": 0.01}, "lowest_empty_state_shares": {"Si": 0.0, "O": 0.13, "Hf": 0.01, "La": 0.85, "Y": 0.01}, "threshold_shift_V": -0.109, "largest_force_left_eV_per_angstrom": 0.143, "dopants": {"La": {"effective_coordination_number": 6.29, "oxygen_bond_angstrom": 2.483, "share_of_its_oxygens_on_Si": 0.36, "share_of_its_oxygens_on_Hf": 0.73}, "Y": {"effective_coordination_number": 5.48, "oxygen_bond_angstrom": 2.289, "share_of_its_oxygens_on_Si": 0.53, "share_of_its_oxygens_on_Hf": 0.53}}, "Si_O_Si_bridges": 42, "oxygens_on_one_Si": 12, "O_O_bonds": 0}, "structure_from_the_learned_potentials": {"cell_angstrom": [10.5, 10.5, 30.0], "elements": "Si O O Si Si O O O O Si O O O Si O Si O Si O O O O Si O Si Si Si Si O O Si O O O Si Si Si Si O O O O Si O O O Si O O O O O O O O Si O O O O O O O O O Si O Si O Si O Si O O O Hf O O Hf O Hf Hf Hf O O Hf Hf O Hf O O O Hf O Hf O O O O O Hf Hf O O Hf O Hf O O O O O O Hf Hf O O Hf O O O O O Hf O Hf O O O Hf O Hf O O O Hf Hf O O Hf O O O O La Y O O La O Y O Y O Y O O La O O O O La O", "tags": "01111010111010101101110001110011001101001000010100111111110111100010000121221121212121122221121111212221221111211112212212112222221221121211212111111111111111111111", "positions_angstrom": [[6.169, 8.598, 8.781], [0.542, 0.102, 11.836], [9.856, 3.089, 10.154], [9.626, 10.055, 11.261], [8.889, 4.05, 14.167], [3.147, 6.063, 7.022], [3.037, 5.41, 11.129], [7.966, 6.501, 6.278], [5.451, 8.038, 10.125], [7.11, 9.757, 13.219], [1.76, 8.727, 16.889], [3.481, 0.656, 8.442], [7.388, 3.566, 14.683], [1.668, 5.991, 7.712], [6.296, 8.5, 12.537], [1.436, 3.488, 6.413], [1.351, 1.026, 14.192], [1.827, 0.445, 12.756], [7.749, 8.847, 8.972], [2.058, 5.405, 15.49], [4.997, 1.234, 10.459], [1.627, 7.373, 11.96], [9.06, 3.06, 6.758], [9.16, 4.525, 7.403], [2.323, 1.757, 8.629], [10.325, 3.931, 11.482], [4.263, 5.032, 12.075], [1.675, 6.233, 10.777], [2.502, 4.258, 5.4], [5.231, 5.897, 5.622], [8.688, 7.76, 9.741], [9.058, 4.001, 12.529], [0.892, 1.212, 9.151], [1.892, 6.64, 9.192], [6.257, 7.382, 11.377], [7.787, 9.31, 16.27], [6.396, 6.218, 6.766], [1.901, 8.146, 13.367], [6.425, 4.864, 7.703], [9.197, 1.808, 7.792], [7.367, 9.129, 14.706], [5.918, 7.503, 7.621], [6.14, 3.351, 7.126], [2.119, 2.193, 7.077], [5.834, 2.175, 8.196], [2.935, 2.751, 9.796], [3.899, 4.96, 6.049], [0.678, 8.429, 14.393], [10.445, 3.09, 5.818], [4.702, 3.563, 6.377], [3.124, 7.44, 14.248], [2.625, 9.556, 13.009], [0.297, 5.399, 10.902], [1.079, 3.391, 12.321], [5.518, 6.025, 11.884], [3.846, 2.22, 11.044], [4.616, 3.437, 11.84], [9.081, 0.604, 10.153], [7.493, 2.953, 6.244], [3.874, 4.998, 13.654], [7.748, 6.995, 10.846], [9.832, 8.602, 10.528], [9.93, 3.073, 14.969], [9.209, 6.753, 8.61], [0.376, 6.528, 6.791], [5.028, 0.92, 8.86], [8.547, 9.905, 12.451], [9.854, 1.72, 9.274], [5.696, 10.062, 8.36], [9.309, 6.097, 7.161], [1.32, 4.409, 7.773], [3.485, 5.963, 14.928], [7.353, 10.088, 22.783], [9.123, 0.922, 20.833], [2.099, 2.352, 24.548], [5.604, 3.724, 23.073], [3.495, 6.014, 18.808], [2.066, 8.705, 20.74], [3.855, 6.307, 24.176], [2.019, 6.148, 20.839], [2.103, 3.722, 23.075], [9.082, 9.977, 19.428], [9.102, 8.974, 23.075], [7.459, 0.727, 18.867], [5.606, 5.162, 24.599], [7.37, 2.06, 20.516], [0.326, 7.328, 20.487], [7.352, 7.562, 22.591], [0.355, 6.309, 24.176], [0.35, 7.561, 22.591], [9.103, 7.604, 24.549], [7.422, 6.018, 18.705], [5.768, 9.933, 19.268], [5.605, 10.412, 24.598], [2.011, 4.728, 19.393], [5.676, 0.838, 20.8], [9.103, 6.178, 20.636], [9.104, 3.458, 20.927], [2.1, 7.602, 24.551], [0.174, 8.648, 18.914], [2.102, 8.973, 23.077], [7.355, 6.309, 24.175], [3.848, 7.561, 22.592], [3.914, 8.842, 18.789], [0.353, 1.06, 24.173], [0.353, 10.087, 22.785], [0.385, 2.027, 20.438], [8.84, 4.528, 17.119], [0.164, 0.643, 18.821], [0.352, 3.448, 19.01], [0.349, 2.31, 22.589], [5.506, 6.222, 20.533], [3.448, 3.265, 18.708], [9.107, 4.711, 19.167], [7.288, 7.196, 20.479], [9.103, 10.412, 24.599], [3.846, 2.31, 22.59], [3.833, 1.907, 16.994], [0.355, 4.838, 22.786], [2.104, 10.411, 24.599], [2.137, 3.394, 20.956], [5.6, 2.354, 24.544], [0.412, 5.962, 18.744], [3.782, 7.366, 20.387], [2.106, 5.161, 24.6], [3.854, 1.06, 24.174], [9.1, 2.354, 24.545], [3.853, 4.837, 22.785], [5.601, 7.603, 24.547], [9.103, 3.724, 23.073], [4.637, 0.574, 15.677], [7.354, 1.06, 24.172], [3.852, 10.086, 22.785], [2.191, 0.887, 20.312], [2.199, 0.692, 17.152], [5.602, 8.974, 23.074], [3.931, 1.996, 20.432], [7.349, 2.313, 22.588], [5.544, 3.38, 20.803], [1.891, 9.867, 18.871], [9.104, 5.162, 24.599], [9.219, 8.716, 21.016], [7.354, 4.839, 22.783], [5.516, 8.69, 20.905], [5.466, 4.677, 18.773], [7.971, 2.451, 16.9], [8.687, 7.958, 16.556], [4.742, 6.289, 15.889], [4.14, 8.959, 16.203], [9.084, 5.613, 14.646], [0.573, 10.317, 15.842], [7.558, 3.299, 18.926], [5.447, 2.277, 14.401], [4.454, 0.904, 18.679], [1.533, 3.335, 14.384], [6.346, 9.305, 17.06], [3.442, 2.906, 15.3], [7.358, 6.003, 16.087], [2.969, 1.435, 12.152], [6.35, 0.648, 13.336], [7.455, 8.705, 19.214], [8.803, 0.1, 16.469], [0.329, 6.833, 16.442], [5.816, 2.809, 16.725]]}, "structure_after_r2SCAN": {"cell_angstrom": [10.5, 10.5, 30.0], "elements": "Si O O Si Si O O O O Si O O O Si O Si O Si O O O O Si O Si Si Si Si O O Si O O O Si Si Si Si O O O O Si O O O Si O O O O O O O O Si O O O O O O O O O Si O Si O Si O Si O O O Hf O O Hf O Hf Hf Hf O O Hf Hf O Hf O O O Hf O Hf O O O O O Hf Hf O O Hf O Hf O O O O O O Hf Hf O O Hf O O O O O Hf O Hf O O O Hf O Hf O O O Hf Hf O O Hf O O O O La Y O O La O Y O Y O Y O O La O O O O La O", "tags": "01111010111010101101110001110011001101001000010100111111110111100010000121221121212121122221121111212221221111211112212212112222221221121211212111111111111111111111", "positions_angstrom": [[6.169, 8.598, 8.781], [0.73, -0.016, 11.723], [9.804, 3.12, 10.08], [9.777, 10.0, 11.192], [8.808, 4.262, 13.971], [3.147, 6.063, 7.022], [3.085, 5.388, 11.14], [7.966, 6.501, 6.278], [5.452, 8.001, 10.102], [7.308, 9.703, 13.155], [1.907, 8.144, 16.686], [3.481, 0.656, 8.442], [7.316, 3.754, 14.469], [1.668, 5.991, 7.712], [6.316, 8.593, 12.444], [1.436, 3.488, 6.413], [1.244, 0.852, 14.18], [1.888, 0.33, 12.794], [7.749, 8.847, 8.972], [2.16, 5.163, 15.364], [4.972, 1.169, 10.467], [1.669, 7.409, 11.839], [9.06, 3.06, 6.758], [9.16, 4.525, 7.403], [2.323, 1.757, 8.629], [10.302, 3.961, 11.391], [4.35, 4.98, 12.021], [1.73, 6.213, 10.751], [2.502, 4.258, 5.4], [5.231, 5.897, 5.622], [8.712, 7.774, 9.726], [9.008, 4.246, 12.352], [0.892, 1.212, 9.151], [1.892, 6.64, 9.192], [6.287, 7.401, 11.361], [7.908, 9.334, 16.062], [6.396, 6.218, 6.766], [1.953, 8.026, 13.303], [6.425, 4.864, 7.703], [9.197, 1.808, 7.792], [7.616, 8.87, 14.532], [5.918, 7.503, 7.621], [6.14, 3.351, 7.126], [2.119, 2.193, 7.077], [5.834, 2.175, 8.196], [2.925, 2.726, 9.815], [3.899, 4.96, 6.049], [0.723, 8.231, 14.302], [10.445, 3.09, 5.818], [4.702, 3.563, 6.377], [3.178, 7.185, 14.046], [2.722, 9.463, 13.096], [0.358, 5.389, 10.835], [1.002, 3.314, 12.228], [5.565, 6.032, 11.881], [3.838, 2.176, 11.047], [4.704, 3.401, 11.703], [9.143, 0.593, 10.177], [7.493, 2.953, 6.244], [4.019, 4.76, 13.598], [7.788, 7.031, 10.853], [9.937, 8.588, 10.389], [9.829, 3.167, 14.65], [9.209, 6.753, 8.61], [0.376, 6.528, 6.791], [5.028, 0.92, 8.86], [8.737, 9.77, 12.384], [9.854, 1.72, 9.274], [5.696, 10.062, 8.36], [9.309, 6.097, 7.161], [1.32, 4.409, 7.773], [3.568, 5.76, 14.817], [7.504, 9.257, 22.462], [9.367, 0.097, 20.413], [2.25, 1.522, 24.228], [5.755, 2.893, 22.753], [3.656, 5.262, 18.533], [2.21, 7.904, 20.459], [4.006, 5.477, 23.856], [2.206, 5.348, 20.597], [2.254, 2.892, 22.755], [9.217, 9.09, 19.021], [9.254, 8.143, 22.755], [7.612, -0.14, 18.666], [5.757, 4.331, 24.279], [7.587, 1.277, 20.145], [0.478, 6.487, 20.23], [7.503, 6.731, 22.271], [0.506, 5.478, 23.856], [0.501, 6.73, 22.271], [9.254, 6.773, 24.229], [7.473, 5.293, 18.444], [5.906, 9.203, 18.976], [5.756, 9.582, 24.278], [2.182, 3.971, 19.132], [5.803, 0.04, 20.526], [9.225, 5.369, 20.334], [9.258, 2.632, 20.603], [2.251, 6.772, 24.231], [0.357, 7.75, 18.652], [2.253, 8.142, 22.757], [7.506, 5.478, 23.855], [3.999, 6.73, 22.272], [4.058, 8.157, 18.52], [0.504, 0.229, 23.853], [0.504, 9.256, 22.465], [0.547, 1.227, 20.081], [9.101, 4.353, 16.871], [0.314, -0.256, 18.287], [0.508, 2.653, 18.652], [0.5, 1.48, 22.269], [5.636, 5.42, 20.312], [3.595, 2.546, 18.475], [9.302, 3.973, 18.859], [7.392, 6.432, 20.196], [9.254, 9.581, 24.279], [3.998, 1.48, 22.27], [3.95, 1.406, 16.706], [0.506, 4.007, 22.466], [2.255, 9.58, 24.279], [2.254, 2.587, 20.652], [5.752, 1.523, 24.224], [0.608, 5.178, 18.53], [3.957, 6.581, 20.095], [2.257, 4.33, 24.28], [4.005, 0.229, 23.854], [9.251, 1.523, 24.225], [4.004, 4.006, 22.465], [5.752, 6.773, 24.227], [9.254, 2.894, 22.753], [4.79, 0.302, 15.257], [7.505, 0.23, 23.852], [4.004, 9.256, 22.465], [2.34, 0.12, 19.917], [2.504, 0.011, 16.837], [5.754, 8.144, 22.754], [4.114, 1.201, 20.117], [7.5, 1.482, 22.268], [5.752, 2.559, 20.467], [2.065, 9.007, 18.605], [9.255, 4.332, 24.279], [9.302, 7.89, 20.668], [7.505, 4.009, 22.463], [5.692, 7.889, 20.601], [5.63, 3.88, 18.517], [8.139, 2.403, 16.228], [9.095, 8.321, 16.648], [4.846, 6.158, 15.722], [4.182, 8.747, 15.865], [9.003, 5.766, 14.606], [0.554, 9.928, 15.873], [7.831, 2.53, 18.484], [5.45, 2.219, 14.183], [4.737, 0.278, 18.302], [1.5, 3.122, 14.27], [6.468, 8.906, 16.748], [3.394, 2.589, 15.198], [7.37, 6.129, 16.205], [3.018, 1.424, 12.248], [6.713, 0.664, 13.354], [7.524, 7.838, 18.803], [8.716, 0.255, 16.016], [0.383, 6.411, 16.376], [5.894, 2.505, 16.378]]}, "run_times": ["melt and quench of 2 cells with the learned potential PET-MAD, 64 runs (164 atoms): 2,555 to 6,030 s each on 4 vCPUs (AMD EPYC, Intel Xeon).", "r²SCAN relaxation, 128 runs (164 atoms): 91 to 1,056 s each on 16 vCPUs (AMD EPYC, Intel Xeon).", "HSE06 single point, 4 runs (164 atoms): 394 to 1,043 s each on 16 vCPUs (AMD EPYC, Intel Xeon)."]}